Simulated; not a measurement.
{"material": "amorphous Ti₀.₉Hf₀.₁O₂ on GaN", "family": "amorphous insulators on GaN and silicon carbide", "design": {"channel": "GaN", "host": "Ti", "guest": "Hf", "share": 0.1, "nitrogen": 0}, "what": "one cell of amorphous Ti₀.₉Hf₀.₁O₂", "formula": "Hf3Ti31O68", "method": "Quenched from the melt with the learned potential PET-MAD, which also gave the vibrations, and relaxed with its cell in r²SCAN (our DFT code). The gap with vibrations is from one snapshot, so its difference from the gap at rest is noisy. A gap is at Γ. It passes over one filled level for every 20 anions, and up to as many empty ones that are spread over fewer than ten atoms. Our DFT code is version 0.2.0, and VASP is version 6.6.1, in our patched build r10. PET-MAD gives forces in two ways, as the gradient of its energy and by a quicker direct prediction, which needn't agree with it. This cell was quenched with the gradient, and the glasses in the method's own check against measurements with the direct forces. The optical permittivity is from r²SCAN in VASP.", "check_against_measurements": {"summary": "Barriers for holes were compared with 18 photoemission values from three groups, mostly of simple oxides on GaN. A change of insulator within one group's values was 0.63 eV off, against 1.03 eV for predicting no change, but among the metal oxides alone it was hardly better than predicting no change. Barriers for electrons failed the same check (1.6 eV off, no better than no change), and oxynitrides, the interface's own dipole and the other properties are unchecked.", "properties": {"barrier for holes": {"bar": "missed, with an error in a change of 0.63 eV, where 0.5 was allowed and predicting no change gives 1.03", "least_change_taken_as_resolved": "0.65 eV"}}, "failed": {"barrier for electrons": "an error in a change of 1.63 eV, against a bar of 0.50 and 1.60 for predicting no change"}}, "known_limit": "Against 12 measured cases on GaN and SiC, ten of this method's conduction edges were within about 0.8 eV, as often high as low. MgO's was about 3 eV too low, and that of an oxide of Al and Ti 1.5 eV too high. So a change in the barrier for electrons between insulators was no better than predicting none.", "caveats": ["By our own rule, a cell is partly crystallised if its cations' strongest Bragg peak is over half a perfect crystal's. Glassy ones have 0.15 to 0.4 of it, and some lie between.", "The hybrid's gaps of these glasses can miss those of real films by about 2 eV either way. Silica's is 9.9 eV against a measured 8.9 (Afanas'ev and Stesmans, 2000), and MgO's barriers on GaN are 2.3 eV for holes and 0.1 for electrons, against a measured 1.2 and 2.8 (Supardan and colleagues, 2019)."], "quench_ps": 13.8, "partly_crystallised": false, "density_g_cm3": 3.938, "optical_permittivity_zz": 4.768, "gap_ev": {"r2scan": 3.219, "hse06": 4.421, "dielectric_dependent_pbe0": 4.8, "dielectric_dependent_pbe0_with_vibrations": 4.316}, "cations": {"Hf": {"anions_around": 7.0, "median_bond_angstrom": 2.125}, "Ti": {"anions_around": 5.581, "median_bond_angstrom": 1.934}}, "largest_force_left_ev_angstrom": 0.057, "structure_from_learned_potential": {"lattice_angstrom": [[11.035, 0.0, 0.0], [0.0, 11.035, 0.0], [0.0, 0.0, 11.035]], "sites_fractional": [["Hf", 0.1315, 0.8127, 0.2004], ["O", 0.093, 0.678, 0.7638], ["Ti", 0.817, 0.764, 0.4966], ["O", 0.2052, 0.0958, 0.8461], ["Ti", 0.1093, 0.3224, 0.6003], ["O", 0.9675, 0.4312, 0.3406], ["O", 0.4398, 0.1706, 0.876], ["Ti", 0.8335, 0.7578, 0.0527], ["O", 0.5024, 0.4761, 0.5395], ["O", 0.8043, 0.9811, 0.1816], ["O", 0.8508, 0.2946, 0.8743], ["Ti", 0.1129, 0.7988, 0.61], ["O", 0.804, 0.0857, 0.7352], ["O", 0.1762, 0.3022, 0.2179], ["O", 0.8002, 0.755, 0.8891], ["Ti", 0.8733, 0.4373, 0.998], ["Ti", 0.4007, 0.7447, 0.3783], ["Ti", 0.6965, 0.8367, 0.7906], ["Hf", 0.3902, 0.9577, 0.1688], ["Ti", 0.09, 0.9955, 0.9122], ["O", 0.3851, 0.1444, 0.1466], ["O", 0.1577, 0.3973, 0.7506], ["O", 0.3678, 0.048, 0.3608], ["O", 0.0325, 0.1534, 0.6665], ["O", 0.5375, 0.926, 0.7958], ["O", 0.9496, 0.0628, 0.9545], ["O", 0.8706, 0.5235, 0.8356], ["O", 0.7978, 0.8513, 0.3653], ["O", 0.1484, 0.6652, 0.5252], ["Ti", 0.5407, 0.3107, 0.9172], ["O", 0.0845, 0.921, 0.7654], ["Ti", 0.5326, 0.0269, 0.9389], ["Ti", 0.1707, 0.0692, 0.6783], ["Ti", 0.0686, 0.5683, 0.4102], ["O", 0.6759, 0.3804, 0.4305], ["O", 0.3955, 0.9515, 0.9869], ["O", 0.4193, 0.5918, 0.3185], ["Ti", 0.4524, 0.8349, 0.6757], ["Ti", 0.047, 0.2725, 0.3277], ["O", 0.1521, 0.8574, 0.9884], ["Ti", 0.2974, 0.2689, 0.8264], ["O", 0.9622, 0.2743, 0.4933], ["O", 0.852, 0.0535, 0.4744], ["Ti", 0.8982, 0.004, 0.3177], ["O", 0.9724, 0.8041, 0.1162], ["O", 0.1524, 0.4195, 0.4809], ["O", 0.4979, 0.8424, 0.2862], ["O", 0.1482, 0.1586, 0.4173], ["Ti", 0.7979, 0.1104, 0.8951], ["Ti", 0.2063, 0.7628, 0.8593], ["O", 0.2081, 0.9861, 0.2005], ["O", 0.9595, 0.4304, 0.6533], ["O", 0.4038, 0.3833, 0.8255], ["O", 0.9079, 0.6088, 0.4683], ["O", 0.9682, 0.8208, 0.5613], ["Ti", 0.2007, 0.0104, 0.3783], ["O", 0.2539, 0.2151, 0.6545], ["O", 0.0427, 0.9233, 0.3319], ["O", 0.6477, 0.1777, 0.9521], ["Ti", 0.3552, 0.6203, 0.0784], ["Ti", 0.6612, 0.5679, 0.1006], ["O", 0.6253, 0.0302, 0.3594], ["O", 0.5131, 0.6139, 0.0447], ["O", 0.3101, 0.7657, 0.1456], ["O", 0.965, 0.3539, 0.1026], ["O", 0.29, 0.6468, 0.9261], ["O", 0.2972, 0.822, 0.7324], ["O", 0.726, 0.5117, 0.627], ["Ti", 0.5911, 0.616, 0.5934], ["O", 0.5264, 0.2092, 0.5482], ["Ti", 0.5032, 0.069, 0.4547], ["Hf", 0.846, 0.4286, 0.4842], ["O", 0.6989, 0.4314, 0.0012], ["Ti", 0.8755, 0.1479, 0.5965], ["O", 0.6259, 0.3598, 0.7655], ["Ti", 0.0417, 0.517, 0.7875], ["O", 0.4708, 0.3554, 0.0568], ["O", 0.2645, 0.4895, 0.1209], ["O", 0.2215, 0.294, 0.9803], ["Ti", 0.1322, 0.3916, 0.0722], ["O", 0.6934, 0.7556, 0.1412], ["O", 0.0556, 0.4944, 0.9516], ["Ti", 0.5243, 0.4622, 0.3567], ["O", 0.775, 0.2887, 0.6112], ["O", 0.7117, 0.9655, 0.917], ["O", 0.5739, 0.7141, 0.7343], ["O", 0.9501, 0.1586, 0.2717], ["O", 0.668, 0.6746, 0.4681], ["O", 0.5726, 0.9884, 0.1148], ["O", 0.1041, 0.6458, 0.2765], ["Ti", 0.3564, 0.2955, 0.1638], ["O", 0.8404, 0.5904, 0.0761], ["O", 0.2598, 0.8245, 0.3654], ["Ti", 0.7938, 0.3977, 0.7564], ["O", 0.7522, 0.8361, 0.6394], ["O", 0.639, 0.5058, 0.2431], ["O", 0.185, 0.9548, 0.5519], ["Ti", 0.6024, 0.3427, 0.5884], ["O", 0.445, 0.7206, 0.5425], ["O", 0.4692, 0.9566, 0.5693], ["Ti", 0.6626, 0.9133, 0.2331], ["O", 0.4383, 0.3383, 0.3059]]}, "structure_after_r2scan": {"lattice_angstrom": [[11.433, 0.144, -0.024], [0.144, 10.669, -0.083], [-0.024, -0.083, 10.744]], "sites_fractional": [["Hf", 0.1346, 0.8014, 0.2001], ["O", 0.1315, 0.6538, 0.7337], ["Ti", 0.8108, 0.7467, 0.472], ["O", 0.1563, 0.0764, 0.8857], ["Ti", 0.1066, 0.2899, 0.5798], ["O", 0.9597, 0.4079, 0.3331], ["O", 0.4108, 0.1545, 0.8863], ["Ti", 0.8204, 0.8538, 0.0459], ["O", 0.5267, 0.489, 0.5383], ["O", 0.7895, 0.999, 0.1724], ["O", 0.8289, 0.2683, 0.8563], ["Ti", 0.0864, 0.7806, 0.6064], ["O", 0.7798, 0.0337, 0.7253], ["O", 0.1731, 0.3144, 0.2171], ["O", 0.8116, 0.7783, 0.8794], ["Ti", 0.9227, 0.5358, 0.999], ["Ti", 0.4163, 0.7483, 0.3864], ["Ti", 0.7, 0.8487, 0.7812], ["Hf", 0.3839, 0.9666, 0.1769], ["Ti", 0.0599, 0.9575, 0.9429], ["O", 0.3634, 0.1567, 0.147], ["O", 0.1451, 0.3581, 0.7463], ["O", 0.3573, 0.0563, 0.372], ["O", 0.0115, 0.1286, 0.6767], ["O", 0.5481, 0.9454, 0.79], ["O", 0.9083, 0.0189, 0.949], ["O", 0.9081, 0.5083, 0.8222], ["O", 0.7978, 0.8481, 0.3445], ["O", 0.1259, 0.6598, 0.494], ["Ti", 0.5036, 0.3001, 0.8941], ["O", 0.0699, 0.8854, 0.7858], ["Ti", 0.5285, 0.0239, 0.9506], ["Ti", 0.1411, 0.0375, 0.7093], ["Ti", 0.0611, 0.5466, 0.3887], ["O", 0.6868, 0.3749, 0.4265], ["O", 0.4051, 0.9346, 0.9957], ["O", 0.4453, 0.6023, 0.3031], ["Ti", 0.4518, 0.838, 0.696], ["Ti", 0.0582, 0.2624, 0.322], ["O", 0.1545, 0.8188, 0.0012], ["Ti", 0.2744, 0.2484, 0.8285], ["O", 0.9573, 0.257, 0.4963], ["O", 0.8627, 0.045, 0.4542], ["Ti", 0.9152, 0.9864, 0.2931], ["O", 0.9781, 0.8768, 0.1206], ["O", 0.1507, 0.3918, 0.4573], ["O", 0.5, 0.8564, 0.2935], ["O", 0.1438, 0.1523, 0.4388], ["Ti", 0.7785, 0.1065, 0.8815], ["Ti", 0.2189, 0.7314, 0.8655], ["O", 0.2062, 0.9808, 0.214], ["O", 0.9931, 0.4526, 0.613], ["O", 0.3764, 0.3643, 0.7996], ["O", 0.9018, 0.5993, 0.4379], ["O", 0.9396, 0.8006, 0.5756], ["Ti", 0.2017, 0.9946, 0.3939], ["O", 0.238, 0.1669, 0.6685], ["O", 0.0517, 0.8984, 0.3469], ["O", 0.6259, 0.1757, 0.9244], ["Ti", 0.3842, 0.6221, 0.0953], ["Ti", 0.6844, 0.6146, 0.0959], ["O", 0.6182, 0.04, 0.389], ["O", 0.5346, 0.6315, 0.0452], ["O", 0.3173, 0.7657, 0.1561], ["O", 0.9776, 0.4085, 0.0868], ["O", 0.3224, 0.6317, 0.9331], ["O", 0.3069, 0.8291, 0.7627], ["O", 0.7379, 0.5093, 0.6449], ["Ti", 0.6152, 0.6336, 0.5998], ["O", 0.5162, 0.2207, 0.5655], ["Ti", 0.4866, 0.0778, 0.4729], ["Hf", 0.8499, 0.418, 0.491], ["O", 0.7457, 0.4945, 0.9692], ["Ti", 0.8643, 0.1284, 0.594], ["O", 0.607, 0.3754, 0.7739], ["Ti", 0.0588, 0.5027, 0.7608], ["O", 0.4713, 0.3624, 0.0449], ["O", 0.2898, 0.4895, 0.135], ["O", 0.2082, 0.3124, 0.9763], ["Ti", 0.1424, 0.4242, 0.0763], ["O", 0.6867, 0.795, 0.1301], ["O", 0.0866, 0.5529, 0.9509], ["Ti", 0.5639, 0.4758, 0.3508], ["O", 0.7707, 0.2746, 0.6147], ["O", 0.6968, 0.9565, 0.9448], ["O", 0.5784, 0.7193, 0.7587], ["O", 0.9768, 0.1363, 0.2517], ["O", 0.6714, 0.6467, 0.4418], ["O", 0.5594, 0.0241, 0.1348], ["O", 0.0976, 0.6195, 0.2433], ["Ti", 0.3677, 0.317, 0.1717], ["O", 0.8596, 0.6674, 0.0875], ["O", 0.2715, 0.8178, 0.3794], ["Ti", 0.7639, 0.4173, 0.814], ["O", 0.7189, 0.7945, 0.6134], ["O", 0.6666, 0.5179, 0.2245], ["O", 0.1632, 0.9321, 0.5669], ["Ti", 0.6115, 0.3468, 0.592], ["O", 0.464, 0.7238, 0.5539], ["O", 0.4458, 0.9611, 0.5807], ["Ti", 0.6525, 0.941, 0.2476], ["O", 0.4685, 0.3507, 0.3013]]}, "run_times": ["r²SCAN and HSE06 on the channel's crystal in our DFT code (4 atoms): 11 s on 16 vCPUs (Intel Xeon).", "melt and quench of the insulator on the channel with PET-MAD, 10 runs (288 atoms): 670 to 1,831 s each on 16 vCPUs (AMD EPYC, Intel Xeon).", "r²SCAN relaxation of the stack in our DFT code, 10 runs (378 atoms): 423 to 1,673 s each on 16 vCPUs (Intel Xeon).", "melt, quench and vibrations of the glass with PET-MAD, on its energy's gradient, 6 runs (102 atoms): 3,449 to 3,551 s each on 4 vCPUs (AMD EPYC).", "r²SCAN relaxation of the glass in our DFT code, 6 runs (102 atoms): 128 to 396 s each on 16 vCPUs (AMD EPYC, Intel Xeon).", "levels of the glass in our DFT code, once with HSE06 and twice with dielectric-dependent PBE0, 6 runs (102 atoms): 291 to 776 s each on 16 vCPUs (AMD EPYC, Intel Xeon)."]}